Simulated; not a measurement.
{"formula": "Ti2PdSn", "space_group": "P4/mmm", "property": "optical response and colour of a metal", "method": {"name": "r²SCAN", "program": "dft", "known_error": "In our tests on 21 metals, its reflectance near 633 nm missed the measured one by 4 percentage points in the median, but by 19 to 28 in copper, TiN and AuAl₂, and in an earlier test by 38 in VN."}, "notes": ["The spectrum is that of independent particles, without local fields or spin–orbit coupling. The free electrons' damping isn't calculated, but taken as 0.1 eV. The transitions between bands are smeared by 0.1 eV, and their lifetimes, which would smooth peaks and dips, are left out.", "A reflectance is a flat surface's at normal incidence, and the colour is that of its mirror reflection in daylight. They and ε are means over polarisations. The film is free-standing and has that mean ε, and the sunlight is AM1.5G. The sphere is far smaller than the wavelength, and a value for a range is a mean over photon energy.", "These are the figures of the magnetic order that is given, and can change much with that order. The plasma energy and colour can be far off if the moments are false.", "The lowest plasmon is taken as the first energy at which ε₁ rises through zero with an ε₂ under 2, or under 5 if that zero is sharp. The strongest peak of energy loss can lie far higher. Over 8 eV ε₁ often grazes zero, so the plasmon can be many eV wide, and another zero could have counted. Its energy hasn't been tested against measurement.", "The remaining notes are on the crystal's structure and ground state.", "r²SCAN can give a metal moments that are too large, or that the real one lacks, and can choose the wrong order."], "caution": "The crystal's structure or ground state is in some doubt; see the notes after the results.", "values": {"unscreened_plasma_energy_of_free_electrons_eV": 4.26, "least_unscreened_plasma_energy_over_polarisations_eV": 3.28, "polarisation_of_plasmon_and_onset": "across c", "lowest_plasmon_eV": 14.79, "interband_onset_eV": null, "reflectance_percent": {"450 nm": 41, "550 nm": 48, "633 nm": 51, "650 nm": 52}, "permittivity_at_633_nm": {"ε1": -0.93, "ε2": 16}, "interband_ε2": {"0.5 eV": 34, "0.75 eV": 39, "1 eV": 32, "1.25 eV": 28, "1.5 eV": 23, "2 eV": 16, "3 eV": 11, "5 eV": 9.7}, "plasmonic_quality_−ε1/ε2_at_633_nm": 0.06, "colour_CIELAB": {"L*": 75, "a*": 1, "b*": 7, "C*": 8}, "sunlight_absorbed_by_an_opaque_piece_percent": 45, "daylight_through_a_10_nm_film_percent": 32, "width_of_hyperbolic_range_eV": 0.0, "absorption_of_a_small_sphere_in_water_um2_per_um3": {"400 to 700 nm": 18, "700 to 1350 nm": 5.8}, "mean_interband_ε2_from_800_to_2500_nm": 32}, "structure": {"cell": {"a": 4.026, "c": 4.261}, "sites": [["Ti", "2e", 0, 0.5, 0.5], ["Pd", "1a", 0, 0, 0], ["Sn", "1c", 0.5, 0.5, 0]], "relaxed_in": "r²SCAN", "starting_structure": "a calculated one from the Alexandria database"}, "ground_state": {"method": "r²SCAN", "program": "dft", "energy_above_hull_meV_per_atom": 16, "magnetic_order": "ferromagnetic", "kind_of_order_is_decided_in_this_method": false}, "notes_on_the_results": {"notes": ["The free electrons' plasma energy is 4.26 eV (4.7 across c and 3.3 along c). The plasmon is given for light polarised across c, where the crystal conducts best. That polarisation's ε₁ first rises through zero at 1.99 eV, but with an ε₂ of 15 that is too damped to count as a plasmon. The lowest zero that is sharp, or has little loss, is the plasmon at 14.79 eV.", "For light polarised across c, the ε₂ of the transitions between bands is already over 1 at 0.3 eV, the lowest energy that is looked at, so no onset is given. A clear window, in which it stays under 1 just above the plasmon, is looked for only where the plasmon lies under 5 eV.", "At 633 nm, depending on the polarisation, it reflects 49% across c and 55% along c, a contrast of 5 points by the unrounded values.", "The absorption of a small sphere of it in water has no strong, clear peak between 0.5 and 5 eV, but rises to 47 μm² per μm³ by 5 eV. The sphere's plasmon needs ε₁ near −3.5 and a small ε₂.", "From 4.16 eV to 5.99 eV, ε₁ is negative for one polarisation and positive for another, and that is the widest of several such stretches. But to count as hyperbolic it has to be larger in size than ε₂ in both, and no such range is 0.05 eV wide. Within that stretch it comes nearest at 4.84 eV, where ε is −2.7 + 11i across c and 3.8 + 9.3i along c.", "The remaining notes are on the crystal's structure and ground state.", "Another structure of this formula, one from Alexandria in space group I4/mmm, lies 10 meV per atom below the crystal.", "The magnetic order is undecided, since the lowest states are too close to rank with confidence."]}, "run_times": {"this_property": ["r²SCAN single point with independent-particle optics (4 atoms, 3,456 k-points, 67 bands, k·p interpolation between the k-points, spin-polarised): 4.2 min on 4 vCPUs (Intel Xeon)."]}}